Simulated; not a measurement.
{"formula": "CaHfO3", "space_group": "Pnma", "property": "refractive index and optical absorption", "method": {"name": "r²SCAN by independent particles, moved to HSE06's gap, without excitons, local fields, phonons or spin–orbit coupling", "program": "dft", "known_error": "In our tests on 54 crystals with direct gaps over 1.2 eV, it missed the refractive index measured below the gap by 3% on average, while Abbe numbers were about a quarter too high, and absorption near the edge was often only half the measured."}, "notes": ["The onsets share the error of HSE06's gap. In our tests on 19 crystals other than halides to which it gave over 6 eV, HSE06 missed the measured gap, mostly an edge of absorption, by 0.65 eV on average, and was usually too narrow.", "The remaining notes are on the crystal's structure and ground state.", "The gap in r²SCAN is typically 20 to 30% too narrow, by our tests."], "caution": "Some of these results are doubtful; see the notes after them.", "values": {"refractive_index_at_long_wavelengths": 1.96, "electronic_permittivity": 3.82, "refractive_index_at_589_nm": 1.99, "refractive_index_at_589_nm_by_polarisation": {"along a": 1.99, "along b": 1.98, "along c": 1.99}, "birefringence_at_long_wavelengths": 0.015, "birefringence_at_589_nm": 0.016, "abbe_number": 45, "onset_of_direct_absorption_at_1_per_μm_eV": 6.28, "onset_above_band_gap_eV": 0.13, "onset_of_direct_absorption_at_10_per_μm_eV": 6.56, "direct_absorption_at_589_nm_per_μm": 0, "efficiency_of_an_ideal_solar_cell_0.5_μm_thick_by_direct_absorption_percent": 0.0}, "structure": {"cell": {"a": 5.734, "b": 7.969, "c": 5.556}, "sites": [["Ca", "4c", 0.0501, 0.25, 0.4873], ["Hf", "4a", 0, 0, 0], ["O", "4c", 0.4618, 0.25, 0.6038], ["O", "8d", 0.2011, 0.5548, 0.6985]], "relaxed_in": "r²SCAN", "starting_structure": "a calculated one from the Materials Project"}, "ground_state": {"method": "r²SCAN", "program": "dft", "energy_above_hull_meV_per_atom": 0, "magnetic_order": "none"}, "notes_on_the_results": {"notes": ["Every transition is moved up by 1.11 eV, which makes the least direct gap 6.15 eV, as in HSE06. That is also its band gap.", "The transition across r²SCAN's least direct gap, at Γ, is weak: its Kane energy 2|p|²/m is 0.60 eV, as a mean over polarisations (1.8 along a, 0.00 along b and 0.00 along c). The first transition at that point whose mean Kane energy is 1 eV or more lies 0.24 eV higher.", "Some polarisation reaches 1 per μm at 6.20 eV, and at 6.33 eV all of them do, a spread of 0.13 eV. By axis, it is first reached at 6.20 eV along a, 6.30 eV along b and 6.33 eV along c.", "Up to 13 eV, the mean ε₂, smoothed, has peaks of 6.4 at 8.5 eV, 5.3 at 9.6 eV and 4.3 at 11.9 eV.", "Spin–orbit coupling, which is left out, narrows the least direct gap by 0.06 eV, and may move the onsets by as much."]}, "run_times": {"this_property": ["HSE06 single point with band energies (20 atoms, 24 k-points, bands at 1 k-point): 51 s on 16 vCPUs (AMD EPYC).", "r²SCAN single point with independent-particle optics, 2 runs (20 atoms, 72 k-points): 35 s (1 k-point for the optics, 77 empty bands) and 15 min (97 empty bands) on 4 vCPUs (Intel Xeon).", "Together these used 74 vCPU-minutes."]}}